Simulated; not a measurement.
{"formula": "Ca2FeAl2Si3O13", "space_group": "P2_1/m", "property": "relaxed structure and formation energy", "method": {"name": "r²SCAN+U (U = 2.5 eV on Fe)", "program": "dft", "known_error": "On oxides and halides with a U in our tests, it missed measured formation enthalpies by 0.03 eV per atom and volumes by 1% on average. Its competing phases and elements may have used any of our builds. Put on one zero, their energies agreed within 0.13 meV per atom in nine of ten, but about one magnetic run in fifty ended in another state."}, "notes": ["The hull is built from a list of measured and predicted phases of these elements, in the same method. Most of those were relaxed by a learned potential and then loosely by DFT, which in a few left the potential's cell as it was.", "The energies of the metals with a U, and of O₂, F₂ and Cl₂, each have a shift that is fitted to measured formation enthalpies.", "A label such as Ca1 counts that element's sites, in the structure's order.", "Our list of phases has no other structure of this formula, so none was compared.", "Its gap is called direct or indirect in the zone of the magnetic cell, which is twice as large as the crystal's primitive cell and folds its bands.", "In our tests on oxides, the gap in r²SCAN with a U missed measured ones by 0.5 eV on average, and was about as often too wide as too narrow.", "r²SCAN+U can choose the wrong magnetic order, or give one to a crystal that really has none."], "structure": {"cell": {"a": 8.845, "b": 5.673, "c": 10.124, "beta": 114.81}, "sites": [["Ca", "2e", 0.1091, 0.25, 0.3615], ["Ca", "2e", 0.6563, 0.25, 0.0729], ["Fe", "2e", 0.4299, 0.25, 0.7275], ["Al", "2a", 0, 0, 0], ["Al", "2d", 0.5, 0, 0.5], ["Si", "2e", 0.0743, 0.25, 0.7658], ["Si", "2e", 0.3648, 0.25, 0.177], ["Si", "2e", 0.7915, 0.25, 0.4472], ["O", "2e", 0.1648, 0.25, 0.0752], ["O", "2e", 0.2712, 0.25, 0.8127], ["O", "2e", 0.3922, 0.25, 0.3495], ["O", "2e", 0.5687, 0.25, 0.6237], ["O", "2e", 0.829, 0.25, 0.3081], ["O", "2e", 0.8512, 0.25, 0.9649], ["O", "2e", 0.9777, 0.25, 0.5863], ["O", "4f", 0.0068, 0.0217, 0.8218], ["O", "4f", 0.3059, 0.5093, 0.5416], ["O", "4f", 0.455, 0.0215, 0.1411]], "relaxed_in": "r²SCAN+U (U = 2.5 eV on Fe)", "before_relaxation": {"source": "a calculated one from the Materials Project", "space_group": "P2_1/m", "cell": {"a": 8.993, "b": 5.714, "c": 10.325, "beta": 115.31}, "sites": [["Ca", "2e", 0.1092, 0.25, 0.3486], ["Ca", "2e", 0.674, 0.25, 0.0765], ["Fe", "2e", 0.4359, 0.25, 0.7273], ["Al", "2a", 0, 0, 0], ["Al", "2d", 0.5, 0, 0.5], ["Si", "2e", 0.087, 0.25, 0.7718], ["Si", "2e", 0.3659, 0.25, 0.1798], ["Si", "2e", 0.7917, 0.25, 0.4521], ["O", "2e", 0.1635, 0.25, 0.0915], ["O", "2e", 0.279, 0.25, 0.8074], ["O", "2e", 0.3971, 0.25, 0.3526], ["O", "2e", 0.5712, 0.25, 0.6241], ["O", "2e", 0.8366, 0.25, 0.3188], ["O", "2e", 0.8532, 0.25, 0.9493], ["O", "2e", 0.9701, 0.25, 0.5974], ["O", "4f", 0.0359, 0.0165, 0.8358], ["O", "4f", 0.3064, 0.5072, 0.5398], ["O", "4f", 0.4512, 0.0211, 0.1406]]}}, "values": {"formation_energy_eV_per_atom": -3.02, "energy_above_hull_meV_per_atom": 58, "band_gap_eV": 0.61, "gap_is_direct": false, "least_direct_gap_eV": 0.64, "density_g_per_cm3": 3.47, "volume_Å3_per_atom": 10.98, "magnetic_order": "antiferromagnetic", "kind_of_order_is_decided_in_this_method": true, "net_moment_μB_per_formula_unit": 0.0, "dimensions_of_bonding": 3, "is_polar": false, "nearest_neighbours_Å": {"Si–O": 1.58, "Al–O": 1.82, "Fe–O": 1.92, "Ca–O": 2.22}, "neighbours": {"Ca1": "9 O (6 at 2.30 to 2.56 and 3 at 2.96 to 3.04 Å) [1 more O at 3.14 Å]", "Ca2": "10 O (6 at 2.22 to 2.52 and 4 at 3.03 to 3.12 Å) [1 more O at 3.32 Å]", "Fe": "6 O (4 at 1.92 to 2.01 and 2 at 2.28 Å) [FeO₆ octahedron, uneven bonds, angles 75 to 100°]", "Al1": "6 O (2 at 1.83, 2 at 1.86 and 2 at 1.95 Å) [AlO₆ octahedron, angles 83 to 97°]", "Al2": "6 O (2 at 1.82, 2 at 1.93 and 2 at 2.01 Å) [AlO₆ octahedron, uneven bonds, angles 84 to 96°]", "Si1, Si2 and Si3": "4 O at 1.58 to 1.66 Å [SiO₄ tetrahedron, angles 104 to 114°]", "O1": "1 Si at 1.63 Å and 2 Al at 1.95 Å", "O2": "1 Si at 1.60 Å, 1 Fe at 1.93 Å (Si–O–Fe 140°) and 2 Ca at 3.03 Å", "O3": "1 Si at 1.66 Å, 2 Al at 2.01 Å and 1 Ca at 2.56 Å", "O4": "2 Al at 1.82 Å and 1 Fe at 1.92 Å", "O5": "1 Si at 1.58 Å and 2 Ca at 2.22 and 2.30 Å", "O6": "2 Al at 1.86 Å (99° apart) and 1 Ca at 2.40 Å", "O7": "2 Si at 1.65 and 1.66 Å (144° apart) and 3 Ca (1 at 2.96 and 2 at 3.04 Å)", "O8": "1 Si at 1.62 Å, 1 Al at 1.83 Å (Si–O–Al 124°) and 1 Ca at 2.30 Å", "O9": "1 Si at 1.64 Å, 1 Al at 1.93 Å (Si–O–Al 125°), 1 Fe at 2.28 Å and 1 Ca at 2.42 Å", "O10": "1 Si at 1.64 Å, 1 Fe at 2.01 Å (Si–O–Fe 128°) and 2 Ca at 2.50 and 2.52 Å"}, "shortest_distances_of_other_pairs_Å": {"Al–Al": 2.84, "Fe–Al": 2.98, "Al–Si": 3.06, "Si–Si": 3.14, "Ca–Si": 3.17, "Ca–Fe": 3.22, "Fe–Si": 3.29, "Ca–Al": 3.44, "Ca–Ca": 3.8}, "lowest_mixture_of_other_formulas": [{"formula": "Ca3Al2Si3O12", "space_group": "Ia-3d", "share_of_atoms": 0.635, "formation_energy_eV_per_atom": -3.401, "structure_is_from": "the Materials Project"}, {"formula": "Al2SiO5", "space_group": "P-1", "share_of_atoms": 0.127, "formation_energy_eV_per_atom": -3.299, "structure_is_from": "the Materials Project"}, {"formula": "Fe2O3", "space_group": "R-3c", "share_of_atoms": 0.119, "formation_energy_eV_per_atom": -1.703, "structure_is_from": "the Materials Project"}, {"formula": "SiO2", "space_group": "P3_221", "share_of_atoms": 0.095, "formation_energy_eV_per_atom": -3.12, "structure_is_from": "the Materials Project"}, {"formula": "O2", "share_of_atoms": 0.024}], "energy_above_that_mixture_meV_per_atom": 58}, "notes_on_the_results": {"notes": ["DFT reaches this structure both by itself and after a learned potential has taken the relaxation's first steps. No distortion of lower symmetry was looked for, except any that an order of spins or orbitals brings, so the crystal may be unstable against one.", "Through its 9 O, Ca1 shares a face with 1 Ca, edges with 2 Ca, 1 Fe, 2 Al and 5 Si, and corners with 2 Ca, 2 Al and 2 Si. Through its 10 O, Ca2 shares a face with 1 Ca, edges with 2 Ca, 3 Fe, 2 Al and 3 Si, and corners with 2 Ca and 3 Si. Through its 6 O, Fe shares edges with 4 Ca and 2 Al, and corners with 5 Si. Through its 6 O, Al1 shares edges with 2 Ca and 2 Al, and corners with 2 Ca and 4 Si. Through its 6 O, Al2 shares edges with 2 Ca, 2 Fe and 2 Al, and corners with 4 Si. Through its 4 O, Si1 shares edges with 4 Ca, and corners with 1 Ca, 1 Fe, 2 Al and 1 Si (Si–O–Si 144°). Through its 4 O, Si2 shares an edge with 1 Ca, and corners with 3 Ca, 2 Fe and 4 Al. Through its 4 O, Si3 shares edges with 3 Ca, and corners with 1 Ca, 2 Fe, 2 Al and 1 Si (Si–O–Si 144°).", "The formation energy is relative to fcc Ca, Fe's fitted energy, fcc Al, diamond Si and O₂'s fitted energy.", "The relaxed crystal is itself among the listed phases, one from the Materials Project, and the Materials Project or the COD lists a sample in its space group. But such lists sometimes leave out a sample's hydrogen, and with so much oxygen that one may really be a hydrate or a hydroxide, so this crystal needn't have been made.", "Occupations of the d shells' natural orbitals, out of 1 for each spin, with U = 2.5 eV on Fe: Fe, majority 1.00 × 3, 0.99 × 2 and minority 0.27, 0.20, 0.11, 0.09, 0.08."]}, "run_times": {"relaxation_and_ground_state": ["The learned potential PET-OMat, first guess at the structure, which DFT may not use (42 atoms): 16 s on 4 vCPUs (AMD EPYC).", "r²SCAN+U single point, 23 runs: from 9 s (42 atoms, 24 k-points, spin-polarised) to 2.1 min (84 atoms, 48 k-points, spin-polarised) on 16 vCPUs (AMD EPYC), summing to 11 min.", "r²SCAN+U search for the lowest filling of the orbitals, 2 runs (42 atoms, 9 k-points, spin-polarised, light settings): 1.9 min each on 4 vCPUs (AMD EPYC).", "r²SCAN+U relaxation, 2 runs (42 atoms, spin-polarised, 7 steps): 31 s (24 k-points) and 77 s (96 k-points) on 16 vCPUs (AMD EPYC).", "r²SCAN+U single point with band energies, 2 runs (84 atoms, 48 k-points, spin-polarised): 3.3 min (bands at 33 k-points) and 4.9 min (bands at 105 k-points) on 16 vCPUs (AMD EPYC).", "Together these used 6.0 vCPU-hours."]}}